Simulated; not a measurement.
{"formula": "La4GaSbO", "space_group": "Cmcm", "property": "plasma frequency and Fermi velocity", "method": {"name": "r²SCAN+rVV10", "program": "The DFT code and BoltzTraP2 26.3.1", "known_error": "In our tests on 28 metals, its plasma frequencies missed the measured ones by 13% in the median and were mostly too high, most of all in the magnets Fe and FeSn, at 1.7 and 2.6 times the measured."}, "notes": ["BoltzTraP2 interpolated the bands from 268 irreducible k-points. The sums over the Fermi surface are at 300 K, without spin–orbit coupling. The plasma frequency is Drude's, unscreened. All electrons are taken to have one mean free path λ, which isn't calculated. Correlations that make electrons heavier are left out.", "These are the figures of the magnetic order that is given, and can change much with that order.", "The remaining notes are on the crystal's structure and ground state.", "r²SCAN+rVV10 can give a metal moments that are too large, or that the real one lacks, and can choose the wrong order."], "caution": "The crystal's structure or ground state is in some doubt; see the notes after the results.", "values": {"plasma_frequency_eV": 2.14, "rms_fermi_velocity_1e5_m_per_s": 2.75, "resistivity_times_mean_free_path_1e-16_ohm_m2": 31.7, "lowest_plasma_frequency_eV": 1.76, "highest_plasma_frequency_eV": 2.52, "resistivity_times_mean_free_path_along_best_axis_1e-16_ohm_m2": 23.3, "resistivity_times_mean_free_path_along_worst_axis_1e-16_ohm_m2": 45.5, "spin_polarisation_of_current_percent": 13}, "structure": {"cell": {"a": 6.701, "b": 17.756, "c": 6.661}, "sites": [["La", "4c", 0, 0.0589, 0.25], ["La", "4c", 0, 0.4242, 0.25], ["La", "8d", 0.25, 0.25, 0], ["Ga", "4c", 0, 0.8819, 0.25], ["Sb", "4c", 0, 0.6125, 0.25], ["O", "4c", 0, 0.2915, 0.25]], "relaxed_in": "r²SCAN+rVV10", "starting_structure": "a calculated one from the Alexandria database"}, "ground_state": {"method": "r²SCAN+rVV10", "program": "dft", "energy_above_hull_meV_per_atom": 65, "magnetic_order": "ferromagnetic", "kind_of_order_is_decided_in_this_method": false}, "notes_on_the_results": {"notes": ["The plasma frequency is 2.52 eV along c, 2.08 along a and 1.76 along b, with a root mean square of 2.14.", "The resistivity times λ is 23.3 × 10⁻¹⁶ Ω m² along c, 33.5 along a and 45.5 along b, with a harmonic mean of 31.7.", "The mean plasma frequency is 1.61 eV for the majority spin and 1.41 eV for the minority spin, which add in squares. In these sums the two spins have 0.44 and 0.22 states per eV and atom, with root-mean-square velocities of 2.54 and 3.13 × 10⁵ m/s. With one relaxation time, the current's spin polarisation is 13%, in favour of the majority spin.", "The remaining notes are on the crystal's structure and ground state.", "The crystal's relaxation moved far from the starting structure.", "The magnetic order is undecided, since the lowest states are too close to rank with confidence."]}, "run_times": {"this_property": ["r²SCAN+rVV10 single point with band energies, 5 runs (14 atoms, 240 k-points, spin-polarised): from 53 s (bands at 268 k-points) to 1.8 min (bands at 320 k-points) on 16 vCPUs, summing to 6.5 min.", "BoltzTraP2, band interpolation and Boltzmann transport, 3 runs (14 atoms, 17 bands): from 2 s (42 irreducible k-points) to 3 s (268 irreducible k-points) on 4 vCPUs (AMD EPYC), summing to 7 s.", "Together these used 1.7 vCPU-hours."]}}